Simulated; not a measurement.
{"property": "migration barrier of a dopant or an impurity", "host": "GeO2", "host_structure": "α-quartz", "guest": "Sb", "defect": "interstitial Sb", "charge": 3, "unpaired_electrons": 0, "choice_of_charge": "A rough first look in r²SCAN tried the charges +5, +3, +1 and −1. This one was taken as the lowest of those over part of the gap. It needn't be the stable one at a given Fermi level.", "definition": "The highest point of the lowest path that was found on which the guest can travel without end in at least one direction, counted from the defect's lowest form (a form is a relaxed local minimum), at a fixed charge and spin. As for diffusion in equilibrium, the path needn't pass through that form, though a guest that starts there has to get out of it first. The guest may take a host atom's site while that atom stays beside it (within 3.3 Å for the lowest form, unless the path has a lower one, and about 4.7 Å on the way, or 0.3 Å more in the larger cell). It leaves out the energy to form the defect, and any trapping at others.", "method": "Plane-wave PAW DFT in our DFT code, on the host's r²SCAN lattice, with the supercell fixed and all atoms free. Forms were relaxed from many starts and joined by climbing-image elastic bands, in r²SCAN at 420 eV, in 72 sites with one mean-value k-point. The search then went on from its low forms and hops in 243 sites with the Γ point. In all it took 167 relaxations and 121 bands in r²SCAN. r²SCAN's barrier is from single points on the deciding structures, at 520 eV with one mean-value k-point. HSE06's adds to each of those the change from r²SCAN to HSE06 in the 72-site cell, where both relaxed the forms and the bands. HSE06 had no search of its own. The barrier has no spin polarisation. Single points at 420 eV, with the searches' k-points, then tested the lowest form and the highest saddle against r²SCAN's triplet and, if that lay under 2.5 eV above, against a start with opposite spins. Warnings about magnetism can come from those. A charged cell has a uniform background, and no correction, which would nearly cancel in a barrier. There is no zero-point, thermal, spin–orbit or added dispersion term.", "known_errors": "Against measured barriers of interstitials, r²SCAN missed 13 in covalent semiconductors, mostly silicon, by 0.11 eV on average (at worst 0.75 too low); 5 of H, Li and He in TiO₂, SnO₂ and In₂O₃ by 0.42 eV on average (at worst 1.15 too low); and 10 loosely measured ones, most in nitrides, by 0.43 eV on average (at worst 1.15 too low). HSE06 did about as well. None was of a halogen or in HfO₂, ZrO₂ or Al₂O₃, and a measured barrier can include trapping or be along a harder direction. The search can miss a lower form or path. A second one, with other random starts and twice the effort, moved 3 of 97 barriers by over 0.1 eV. VASP, on the same structures, came within 0.02 eV of 18 r²SCAN barriers of closed-shell defects in hosts with a gap, on average, and 0.11 at worst.", "migration_barrier_eV": {"r2SCAN": 0.92, "HSE06": 0.92}, "r2SCAN_barrier_is_for_travel": "along [0 0 1]", "directions": {"about": "These are r²SCAN's as relaxed, and those by extent count from form A. Directions and planes are in the conventional cell, and stand for their equivalents, which together may span more dimensions than one path does. All but the lowest had a lighter search, and so are upper bounds.", "r2SCAN_barriers_by_extent_of_travel_eV": {"along [0 0 1]": 0.92, "in all three dimensions": 1.0}}, "path": {"about": "Structures and energies here are r²SCAN's as relaxed, before the final single points, and energies count from form A. A letter stands for all of a form's copies by symmetry, and a hop may be taken either way. Up to five of the lowest forms are listed, with those on the path. Other atoms than those named may lie well off their sites.", "forms": {"A": {"r2SCAN_energy_eV": 0.0, "is": "Sb between the sites. Nearest to the guest are 2 O at 1.94 to 1.98 Å and 1 O at 2.36 Å."}, "B": {"r2SCAN_energy_eV": 0.08, "is": "Sb between the sites. Nearest to the guest are 1 O at 1.96 Å and 3 O at 2.20 to 2.39 Å."}, "C": {"r2SCAN_energy_eV": 0.3, "is": "Sb between the sites. Nearest to the guest are 1 O at 1.90 Å and 1 O at 2.19 Å."}, "D": {"r2SCAN_energy_eV": 0.45, "is": "Sb between the sites. Nearest to the guest are 2 O at 1.93 Å."}, "E": {"r2SCAN_energy_eV": 0.48, "is": "Sb between the sites. Nearest to the guest are 2 O at 1.91 to 2.01 Å."}, "F": {"r2SCAN_energy_eV": 0.49, "is": "Sb between the sites. Nearest to the guest are 3 O at 1.95 to 2.18 Å."}}, "hops": [{"hop": 1, "between": ["A", "B"], "largest_moves": "Ge by 1.2 Å", "r2SCAN_energies_along_it_eV": [0.0, 0.07, 0.34, 0.12, 0.08]}, {"hop": 2, "between": ["B", "C"], "largest_moves": "Sb by 2.4 Å", "r2SCAN_energies_along_it_eV": [0.08, 0.1, 0.23, 0.4, 0.55, 0.66, 0.49, 0.35, 0.3]}, {"hop": 3, "between": ["F", "C"], "largest_moves": "Ge by 1.4 Å and Sb by 0.6 Å", "r2SCAN_energies_along_it_eV": [0.49, 0.57, 0.92, 0.48, 0.36, 0.3], "is_the_highest": true}, {"hop": 4, "between": ["B", "F"], "largest_moves": "Ge by 1.3 Å and Sb by 0.4 Å", "r2SCAN_energies_along_it_eV": [0.08, 0.18, 0.82, 0.55, 0.49]}], "a_sequence_of_hops_that_repeats": [1, 2, 3, 4, 1], "at_the_highest_saddle": "Nearest to the guest are 3 O at 1.93 to 2.17 Å."}, "r2SCAN_as_relaxed_by_sites_in_the_supercell_eV": {"72": 0.76, "243": 0.92, "72, for the larger cell's form and saddle": 1.0}, "structures": {"about": "The cells are the host's r²SCAN ones. The atoms are those within 4.5 Å of the guest, in Å from it, as r²SCAN relaxed them. The saddle needn't lie beside the lowest form.", "space_group": "P3_121 (152)", "conventional_cell_ang": [[4.986, 0.0, 0.0], [-2.493, 4.318, 0.0], [0.0, 0.0, 5.677]], "supercell_ang": [[-7.48, 12.955, 0.0], [-7.48, -12.955, 0.0], [0.0, 8.637, 17.032]], "lowest_form": ["Sb 0.00 0.00 0.00", "O -1.45 -1.07 0.71", "O 1.02 -0.18 1.68", "O -1.43 1.86 -0.26", "O 2.23 -0.02 -1.39", "O -0.66 -1.61 -2.17", "O 1.51 -2.47 -0.59", "Ge 0.15 -0.21 3.18", "O 0.90 3.00 0.71", "Ge -2.42 1.42 -1.72", "Ge -3.14 -0.99 0.24", "O -1.24 0.97 -2.93", "O -1.02 1.05 3.01", "Ge 2.94 -1.49 -0.79", "Ge -0.73 3.44 0.24", "Ge 0.32 -3.02 -1.81", "O -3.36 0.08 -1.15", "Ge -0.66 -0.55 -3.59", "Ge 3.02 1.51 -1.80", "O 1.78 2.63 -2.25", "O -0.62 -1.64 3.73", "O 3.79 -1.50 0.68", "O 0.99 -0.30 -4.09", "O -3.90 -0.34 1.66", "O 3.85 1.82 -0.32", "O -0.73 -4.17 -1.09", "O 1.21 -3.40 2.64"], "highest_saddle": ["Sb 0.00 0.00 0.00", "O -1.01 1.50 0.65", "O 1.08 -0.62 1.67", "O -1.28 -1.28 1.21", "O 2.40 -0.34 -0.67", "O -0.44 -2.20 -1.66", "O -1.20 0.25 -2.59", "Ge -0.29 -0.94 2.77", "Ge -0.35 3.09 0.98", "Ge 2.78 -1.70 0.31", "O -3.23 -0.38 -0.60", "Ge -0.37 -1.22 -3.12", "O 1.33 2.78 1.37", "O 2.07 2.21 -1.59", "Ge -3.03 -1.39 0.81", "O 1.71 -3.01 0.09", "O -0.86 0.57 3.38", "Ge -2.87 0.39 -2.09", "Ge 3.33 1.13 -1.12", "Ge 0.59 -3.54 -1.19", "O 1.25 -0.81 -3.52", "O -0.53 3.98 -0.51", "O -3.26 2.04 -1.92", "O -3.70 -0.74 2.26", "O 4.16 1.41 0.36"]}, "warnings_in_any_run_including_those_set_aside": {"cutoff_below_recommended": "The cutoff of 420 eV is below the recommended 500 eV.", "neb_end_point": "The first end point is at least 0.074 eV higher than another geometry on the same side of the energy maximum, so the barrier from this end point is underestimated."}, "run_times": ["a first look at one charge, with several r²SCAN relaxations side by side, in our DFT code (73 atoms): 159 s on 16 vCPUs (AMD EPYC).", "a stretch of the search, which is many r²SCAN relaxations and elastic bands, in our DFT code, 4 runs (73 to 244 atoms): 561 to 6,303 s each on 16 vCPUs (AMD EPYC).", "r²SCAN single point, in our DFT code, 2 runs (73 atoms): 14 to 20 s each on 16 vCPUs (AMD EPYC).", "r²SCAN single point, at the higher cutoff and on the finer mesh, in our DFT code, 8 runs (244 atoms): 47 to 106 s each on 16 vCPUs (AMD EPYC, Intel Xeon).", "relaxations in r²SCAN and then in HSE06, in our DFT code, 2 runs (73 atoms): 68 to 80 s each on 16 vCPUs (AMD EPYC).", "elastic bands in r²SCAN and then in HSE06, with their ends' relaxations, in our DFT code, 6 runs (73 atoms): 258 to 343 s each on 16 vCPUs (AMD EPYC).", "HSE06 single point, in our DFT code (73 atoms): 50 s on 16 vCPUs (AMD EPYC).", "r²SCAN single points that test a closed shell against spin-polarised states, in our DFT code, 3 runs (73 to 244 atoms): 41 to 238 s each on 16 vCPUs (AMD EPYC)."]}